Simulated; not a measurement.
{"material": "amorphous Ge₃₀P₁₀Se₆₀", "nominal_atomic_percent": {"Ge": 30.0, "P": 10.0, "Se": 60.0}, "how_its_cells_were_made": "A learned potential (a NEP) cooled 6 melts of about 100 atoms (starting temperature 1200 K) at 0.7 K/ps, under 0.3 GPa, and another, PET-MAD, annealed them. VASP, in r²SCAN+rVV10 without spin, then relaxed each glass's atoms and volume at 0 K. The melts were cooled under a load, which was chosen to bring six trial glasses near their measured densities. So fast a quench leaves more disorder than a real glass has, and the composition may really crystallise or unmix.", "cell": "Number 1 of 6. One cell's values scatter about the glass's.", "atoms_in_the_cell": {"Ge": 30, "P": 10, "Se": 60}, "structure": {"method": "A learned potential's quench, last relaxed in r²SCAN+rVV10 by our DFT code.", "cubic_cell_side_angstrom": 14.288, "positions_angstrom": {"Ge": [[3.0, 1.1, 2.94], [8.36, 9.95, 0.97], [5.58, 8.51, 2.83], [2.66, 7.54, 4.73], [9.37, 2.0, 2.27], [1.85, 11.95, 2.17], [5.9, 2.27, 1.25], [12.58, 11.51, 10.14], [11.48, 8.64, 11.41], [2.11, 11.08, 5.68], [12.01, 6.07, 1.63], [7.68, 0.34, 7.34], [1.34, 2.02, 5.99], [4.55, 8.45, 10.99], [10.42, 9.61, 8.42], [13.14, 12.49, 4.26], [2.98, 10.66, 9.43], [0.89, 5.72, 7.25], [6.84, 5.55, 10.6], [1.15, 11.88, 12.38], [9.11, 13.39, 13.75], [9.66, 12.04, 5.99], [6.45, 7.23, 13.75], [13.64, 7.06, 3.96], [12.76, 0.66, 3.61], [13.54, 3.06, 11.72], [8.13, 3.42, 7.57], [5.05, 2.52, 12.0], [13.66, 3.01, 8.68], [12.66, 14.25, 13.56]], "P": [[1.45, 8.9, 6.27], [7.11, 0.1, 10.81], [4.22, 3.86, 0.8], [10.81, 7.24, 8.26], [12.25, 10.92, 7.8], [8.67, 4.83, 9.34], [12.32, 3.89, 0.8], [8.68, 6.52, 7.88], [3.15, 11.15, 0.32], [10.37, 7.25, 0.38]], "Se": [[10.1, 11.43, 0.32], [9.76, 8.47, 2.2], [6.17, 2.17, 7.09], [8.77, 5.11, 6.02], [3.17, 2.66, 13.43], [6.95, 2.11, 13.38], [2.59, 8.32, 9.64], [9.62, 1.59, 7.85], [4.79, 10.82, 10.94], [7.6, 9.21, 13.15], [0.21, 1.24, 12.89], [5.99, 8.37, 5.16], [0.04, 0.97, 7.69], [12.78, 4.85, 13.08], [4.86, 4.3, 10.39], [7.16, 12.99, 8.99], [13.34, 12.0, 13.48], [11.0, 11.4, 4.12], [11.8, 0.44, 1.41], [4.59, 6.55, 5.68], [11.9, 2.4, 10.16], [7.83, 13.41, 5.31], [0.96, 3.83, 10.28], [14.17, 2.57, 4.14], [3.75, 11.54, 7.37], [4.87, 0.54, 10.69], [11.61, 5.89, 3.98], [2.46, 3.79, 7.08], [6.56, 10.66, 2.38], [1.14, 14.23, 2.02], [1.18, 5.66, 4.63], [10.04, 3.69, 0.7], [11.13, 12.93, 7.58], [14.06, 10.93, 2.71], [7.29, 12.7, 12.38], [10.62, 1.67, 4.27], [12.0, 8.53, 13.7], [10.61, 0.31, 12.36], [8.65, 10.07, 6.9], [10.89, 6.56, 10.44], [4.94, 0.2, 1.98], [2.98, 13.03, 13.32], [6.55, 6.63, 1.74], [0.31, 12.57, 6.13], [3.51, 11.7, 3.88], [3.19, 8.23, 2.51], [1.74, 9.8, 13.36], [7.34, 3.11, 2.97], [12.95, 4.64, 7.18], [14.02, 7.4, 1.66], [13.57, 8.75, 5.63], [7.73, 5.51, 12.79], [4.19, 7.36, 13.08], [13.57, 9.27, 10.6], [6.47, 7.76, 9.81], [1.15, 12.17, 10.0], [2.8, 3.45, 2.48], [3.17, 0.7, 5.27], [9.96, 10.35, 10.7], [8.23, 0.05, 1.46]]}}, "density": {"method": "The volume that VASP's r²SCAN+rVV10 gave after the learned potential's quench.", "known_error": "It was about 4% under the measured density in 32 chalcogenide glasses and films.", "g_per_cm3": 4.11}, "thermal_conductivity": {"method": "Calculated by the harmonic theory of Allen and Feldman, in r²SCAN+rVV10 without spin, by our plane-wave PAW DFT code. That relaxed the cell's atoms again at its volume, to 0.003 eV/Å, and found its force constants by perturbation theory, at 300 eV and Γ. They were interpolated to 4×4×4 wavevectors, with the long-ranged forces of the Born charges. A mode's diffusivity sums its couplings to the others by the heat flux, and we gave that sum's delta function a Gaussian's standard deviation of 0.44 meV, which is four spacings of the lower half of the modes. The modes have Bose–Einstein statistics, and the structure is frozen at every temperature. Anharmonicity, the long free paths of sound waves, any electrons' heat and a film's interfaces are left out.", "known_error": "It usually reads low, and it failed its check on changes. For about 35 chalcogenide glasses and films at room temperature, it gave a median of about 0.75 of the measured value, and 0.6 to 1.15 for eight in ten. Most bulk selenides read about 0.7, as did Ge₂Sb₂Te₅, the best-measured film, while one laboratory's films and two Te-rich glasses mostly read high. It followed the changes among bulk Ge–Ga–Se glasses, but among like tellurides it did worse than assuming none. Other temperatures are unchecked, and many such glasses soften or crystallise below 600 K.", "at_300_k_w_per_m_k": 0.162, "along_x_y_and_z_at_300_k_w_per_m_k": [0.142, 0.159, 0.184], "by_temperature_w_per_m_k": {"100 K": 0.142, "150 K": 0.153, "200 K": 0.158, "250 K": 0.16, "300 K": 0.162, "400 K": 0.164, "500 K": 0.164, "600 K": 0.165}}, "dielectric_response": {"method": "Perturbation theory in r²SCAN+rVV10 by our DFT code, on one shifted k-point, with the ions' part from the harmonic modes at Γ. One soft mode can dominate that part in a cell.", "known_error": "These weren't checked against measurements, and defect levels in a quenched cell's gap can inflate them. In 99 chalcogenide cells the electronic constant was a median 6% above that of a method in VASP, and the static one 9%.", "electronic_dielectric_constant": 6.63, "static_dielectric_constant": 8.88, "mean_born_charges_e": {"Ge": 2.36, "P": 0.22, "Se": -1.22}}, "run_times": ["r²SCAN+rVV10 relaxation, perturbation theory with a field and Allen–Feldman sums in our DFT code (100 atoms): 916 s on 16 vCPUs (AMD EPYC)."]}